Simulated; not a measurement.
{"formula": "HfSnS3", "space_group": "Pnma", "property": "pair of antisites", "of": {"defect": "Hf and Sn on each other's sites", "charge": 0}, "method": {"name": "r²SCAN+rVV10 supercell, relaxed in a fixed cell", "program": "dft", "known_error": "It wasn't checked against measurement; in our tests larger cells changed it by up to 0.52 eV, and may change it by more where the two atoms aren't neighbours or leave their sites."}, "notes": ["Two nearby atoms of unlike elements, from among Hf and Sn, were exchanged in a supercell of 80 atoms that repeats every 11.8 Å, and all atoms were relaxed in the fixed cell.", "Only the neutral defect was calculated, though in a crystal with a gap a charged one may cost less.", "The values leave out spin–orbit coupling.", "The remaining notes are on the crystal's structure and ground state.", "The gap in r²SCAN+rVV10 is typically 20 to 30% too narrow, by our tests."], "values": {"energy_to_exchange_two_nearby_atoms_eV": 2.87}, "structure": {"cell": {"a": 9.232, "b": 3.694, "c": 13.888}, "sites": [["Hf", "4c", 0.1604, 0.25, 0.0498], ["Sn", "4c", 0.0439, 0.25, 0.6712], ["S", "4c", 0.0142, 0.25, 0.8933], ["S", "4c", 0.1723, 0.25, 0.4942], ["S", "4c", 0.2691, 0.25, 0.2158]], "relaxed_in": "r²SCAN+rVV10", "starting_structure": "a measured one from the Crystallography Open Database"}, "ground_state": {"method": "r²SCAN+rVV10", "program": "dft", "energy_above_hull_meV_per_atom": 0, "magnetic_order": "none"}, "notes_on_the_results": {"notes": ["The pair is Hf–Sn (3.70 Å), whose exchange takes 2.87 eV.", "The mean distance to the atoms that were nearest to each site goes from 2.55 to 2.74 Å with Sn on Hf's site (6 S) and from 2.65 to 2.42 Å with Hf on Sn's site (3 S). The distances that shorten by 0.4 Å or more, to under 3.6 Å, are 1 Hf–S from 3.10 to 2.69 Å, 1 Hf–S from 3.77 to 2.98 Å and 2 S–S from 3.68 to 3.25 Å. One S atom moves by 0.8 Å.", "The crystal's gap in r²SCAN+rVV10 is 1.26 eV, and the swap leaves 2.0 electrons in it, about 0.4 eV above the valence band.", "A learned potential (PET-OMat) gave DFT its first guess, and found no other low minimum by pushing the atoms around this pair, leaving aside any in which it goes back."]}, "run_times": {"this_property": ["The learned potential PET-OMat, relaxations of a supercell with an antisite pair (80 atoms, 1 defect position): 58 s on 16 vCPUs (AMD EPYC).", "r²SCAN+rVV10 relaxation in a fixed cell, 2 runs (80 atoms, 4 k-points): 44 s (5 steps) and 57 s (6 steps) on 16 vCPUs (AMD EPYC).", "r²SCAN+rVV10 single point, 3 runs (80 atoms): from 45 s (8 k-points) to 56 s (4 k-points, spin-polarised) on 16 vCPUs (AMD EPYC), summing to 2.5 min.", "r²SCAN+rVV10 single point (20 atoms, 32 k-points): 19 s on 4 vCPUs (AMD EPYC).", "Together these used 83 vCPU-minutes.", "Its runs, timed or not, include those on the perfect crystal."]}}